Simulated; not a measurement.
{"formula": "Er7Au2Te2", "space_group": "C2/m", "property": "electric field gradients and quadrupole couplings", "method": {"name": "r²SCAN", "program": "our DFT code", "known_error": "These runs use our DFT code's usual PAW data, as the ground state did."}, "notes": ["The gradients are for atoms at rest. Vzz is the tensor's principal value of largest size. A coupling is the size of eQVzz/h, for the isotope's tabulated quadrupole moment Q (Stone, IAEA, INDC(NDS)-0833, 2021). A site's number counts its element's sites in the structure's order.", "Spin–orbit coupling is left out, which can move the gradients at and beside Au and Te. In our tests it moved some heavy elements' by next to nothing, and Bi's in Bi₂Se₃ by over half.", "The gradients are those of the magnetic state, whose order, uneven filling of the orbitals or slight distortion can give a site a gradient or an asymmetry that the structure's symmetry forbids. Where it makes a site's atoms differ, the largest is given. An NQR line leaves out the hyperfine field of that order, which would split it.", "In our tests on five metals of lanthanides with 4f in the core, each relaxed in both codes, our DFT code's and VASP's gradients at atoms other than the lanthanide and Pt differed by up to a quarter, and small ones and their asymmetries by more.", "Any hyperfine field from the 4f moments of Er is left out.", "The remaining notes are on the crystal's structure and ground state.", "Er is calculated as trivalent, with its 4f electrons held in the core, so their moment and levels are left out. Its PAW file is pslibrary's, regenerated with an added f projector that was set by agreement with VASP.", "The ground state's values with spin–orbit coupling are our DFT code's without it, plus the changes that VASP finds in r²SCAN, since our DFT code can't add it with our PAW files that hold 4f electrons in the core.", "r²SCAN can give a metal moments that are too large, or that the real one lacks, and can choose the wrong order."], "caution": "Some of these results are doubtful; see the notes after them.", "values": {"sites": {"Er1": {"Vzz_1e21_V_per_m2": null}, "Er2": {"Vzz_1e21_V_per_m2": null}, "Er3": {"Vzz_1e21_V_per_m2": null}, "Er4": {"Vzz_1e21_V_per_m2": null}, "Er5": {"Vzz_1e21_V_per_m2": null}, "Er6": {"Vzz_1e21_V_per_m2": null}, "Er7": {"Vzz_1e21_V_per_m2": null}, "Er8": {"Vzz_1e21_V_per_m2": null}, "Au1": {"Vzz_1e21_V_per_m2": 22.6, "asymmetry": 0.51, "Vzz_axis": "along b", "isotope": "197Au", "quadrupole_coupling_size_MHz": 299, "highest_NQR_line_MHz": 156}, "Au2": {"Vzz_1e21_V_per_m2": 17.2, "asymmetry": 0.44, "Vzz_axis": "along b", "isotope": "197Au", "quadrupole_coupling_size_MHz": 227, "highest_NQR_line_MHz": 117}, "Te1": {"Vzz_1e21_V_per_m2": 5.14, "asymmetry": 0.83}, "Te2": {"Vzz_1e21_V_per_m2": 4.25, "asymmetry": 0.44}}}, "structure": {"cell": {"a": 17.945, "b": 3.992, "c": 17, "beta": 104.33}, "sites": [["Er", "2a", 0, 0, 0], ["Er", "2d", 0, 0.5, 0.5], ["Er", "4i", 0.0011, 0, 0.3335], ["Er", "4i", 0.1745, 0, 0.5286], ["Er", "4i", 0.1902, 0, 0.3201], ["Er", "4i", 0.221, 0, 0.8068], ["Er", "4i", 0.3379, 0, 0.0173], ["Er", "4i", 0.4261, 0, 0.8297], ["Au", "4i", 0.1698, 0, 0.1126], ["Au", "4i", 0.3832, 0, 0.6022], ["Te", "4i", 0.0662, 0, 0.8507], ["Te", "4i", 0.3656, 0, 0.3386]], "relaxed_in": "r²SCAN", "starting_structure": "a calculated one from the Materials Project"}, "ground_state": {"method": "r²SCAN", "program": "our DFT code", "energy_above_hull_meV_per_atom": null, "magnetic_order_without_4f_moments": "ferromagnetic", "kind_of_order_is_decided_in_this_method": false}, "notes_on_the_results": {"notes": ["In 10²¹ V/m², Vzz comes out as +15.7 (asymmetry 0.36) at Er1, +22.2 (asymmetry 0.50) at Er2, +7.84 (asymmetry 0.92) at Er3, −10.1 (asymmetry 0.96) at Er4, +12.4 (asymmetry 0.10) at Er5, −6.91 (asymmetry 0.96) at Er6, +9.02 (asymmetry 0.62) at Er7 and +8.09 (asymmetry 0.77) at Er8. That isn't given as a value, since the 4f electrons are frozen as a round shell, which leaves out their own gradient.", "By Löwdin's projections in our DFT code, Au1's d orbitals hold 9.46 electrons, and dxy + dx²−y² − (dxz + dyz)/2 − dz² is +0.01, with z along the axis of Vzz; Au2's d orbitals hold 9.46 electrons, and dxy + dx²−y² − (dxz + dyz)/2 − dz² is +0.02, with z along the axis of Vzz. These counts move charge from anions to cations, so they compare only between sites with like neighbours, and to about 0.03 electron. A positive imbalance makes Vzz more positive, but uneven p orbitals, which aren't counted, often outweigh it.", "The gradient at Au1 and Au2 is less sure than the known error says. Those of linear gold(I) were 11 to 38% too small, and those of square-planar gold(III) up to 1.9 mm/s off, most of all where the measured one is near zero.", "At Te1 and Te2, a coarser mesh of k-points may change the gradient by up to a quarter, or by 0.04 × 10²¹ V/m² where it is small.", "Where the asymmetry is near 1, Vzz's sign and axis say little.", "The remaining notes are on the crystal's structure and ground state.", "The magnetic order is undecided, since the lowest states are too close to rank with confidence.", "We don't give the energy above the hull, which is in doubt."]}, "run_times": {"this_property": ["Our DFT code, r²SCAN single point with electric field gradients (22 atoms, 324 k-points, spin-polarised): 11 min on 16 vCPUs (Intel Xeon).", "Our DFT code, r²SCAN single point with electric field gradients on a coarser k-mesh as a check (22 atoms, 160 k-points, spin-polarised): 6.7 min on 16 vCPUs (Intel Xeon).", "Our DFT code, r²SCAN single point (22 atoms, 320 k-points, spin-polarised): 5.6 min on 16 vCPUs (AMD EPYC).", "Together these used 6.1 vCPU-hours."]}}